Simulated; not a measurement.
{"formula": "AgCu3O2", "space_group": "R-3m", "property": "refractive index and optical absorption", "method": {"name": "r²SCAN by independent particles, moved to HSE06's gap, without excitons, local fields, phonons or spin–orbit coupling", "program": "dft", "known_error": "In our tests on 54 crystals with direct gaps over 1.2 eV, it missed the refractive index measured below the gap by 3% on average, while Abbe numbers were about a quarter too high, and absorption near the edge was often only half the measured."}, "notes": ["The onsets share the error of HSE06's gap. In our tests on 80 compounds of Cu or Ag, HSE06 missed the measured gap by 0.35 eV on average, and was usually too narrow.", "Coordinates of k are in the reciprocal axes of the conventional cell.", "The remaining notes are on the crystal's structure and ground state.", "r²SCAN binds monovalent Cu in oxides too weakly against divalent Cu and the metal, by about 0.1 eV for each Cu atom in our test against measurement. So it makes Cu₂O unstable against CuO and Cu, though the real one is stable.", "r²SCAN puts Cu's and Ag's filled d levels too high, so such a compound's gap is typically 0.8 to 1.5 eV too narrow, and can close."], "caution": "Some of these results are doubtful; see the notes after them.", "structure": {"cell": {"a": 5.671, "c": 9.123}, "sites": [["Ag", "3a", 0, 0, 0], ["Cu", "9e", 0.5, 0, 0], ["O", "6c", 0, 0, 0.2457]], "relaxed_in": "r²SCAN", "starting_structure": "a calculated one from the Open Quantum Materials Database"}, "values": {"refractive_index_at_long_wavelengths": 2.58, "electronic_permittivity": 6.65, "refractive_index_at_589_nm": 2.94, "refractive_index_at_589_nm_by_polarisation": {"across c": 3.06, "along c": 2.67}, "birefringence_at_long_wavelengths": 0.227, "birefringence_at_589_nm": 0.399, "abbe_number": null, "onset_of_direct_absorption_at_1_per_μm_eV": 1.97, "onset_above_band_gap_eV": 0.03, "onset_of_direct_absorption_at_10_per_μm_eV": 3.13, "direct_absorption_at_589_nm_per_μm": 2.7, "efficiency_of_an_ideal_solar_cell_0.5_μm_thick_by_direct_absorption_percent": 22.3}, "ground_state": {"method": "r²SCAN", "program": "dft", "energy_above_hull_meV_per_atom": 77, "magnetic_order": "none"}, "notes_on_the_results": {"notes": ["Every transition is moved up by 0.99 eV, which makes the least direct gap 1.97 eV, as in HSE06. The band gap in HSE06 is 1.95 eV, and without phonons nothing is absorbed between the two.", "The transition across r²SCAN's least direct gap, at a point near k = (0, 0.04, 0.06), is weak: its Kane energy 2|p|²/m is 0.06 eV, as a mean over polarisations (0.07 across c and 0.04 along c). The first transition at that point whose mean Kane energy is 1 eV or more lies 1.13 eV higher.", "The polarisations' onsets lie close together: their spread, from where one reaches 1 per μm to where all do, is 0.02 eV.", "Up to 9 eV, the mean ε₂, smoothed, has peaks of 1.7 at 2.4 eV, 13 at 4.3 eV and 3.3 at 8.5 eV.", "Light of 589 nm lies above the direct gap, so the index there is the real part of a complex one, which we haven't tested and which can change fast with the wavelength. The mean index rises by 0.0196 from 656 to 486 nm, for an Abbe number of 98.8, which doesn't count, since the crystal absorbs at or near those wavelengths.", "Sunlight (AM1.5G) offers 15.8 mA/cm² above the band gap of 1.95 eV, of which a film 500 nm thick on a mirror, with no reflection at its front, absorbs 14.7. With only the radiative loss of a perfect absorber with that gap, a film's efficiency would be 22.3%. That is as uncertain as the absorption near the edge.", "The shift exceeds the gap that it corrects, so the strength of the absorption near the edge is uncertain.", "Spin–orbit coupling, which is left out, narrows the band gap by 0.06 eV, and may move the onsets by as much.", "The remaining notes are on the crystal's structure and ground state.", "The crystal's relaxation moved far from the starting structure."]}, "run_times": {"this_property": ["HSE06 single point with band energies (6 atoms, 175 k-points, bands at 5 k-points): 14 s on 16 vCPUs (AMD EPYC).", "r²SCAN single point with independent-particle optics, 2 runs (6 atoms, 400 k-points): 11 s (1 k-point for the optics, 9 empty bands) and 3.0 min (19 empty bands) on 4 vCPUs (AMD EPYC).", "Together these used 16 vCPU-minutes."]}}